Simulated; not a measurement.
{"formula": "ScHfMn4", "space_group": "F-43m", "property": "relaxed structure and formation energy", "method": {"name": "r²SCAN", "program": "dft", "known_error": "On magnetic metals in our tests, it missed measured formation enthalpies by 0.08 eV per atom and volumes by 2% on average. Its competing phases and elements may have used any of our builds. Put on one zero, their energies agreed within 0.13 meV per atom in nine of ten, but about one magnetic run in fifty ended in another state."}, "notes": ["A learned potential took the relaxation's first steps, and DFT finished it. No distortion of lower symmetry was looked for, except any that an order of spins or orbitals brings, so the crystal may be unstable against one.", "The values with spin–orbit coupling rest on a further run, with no atom moved and the spins started along c. All the others leave it out.", "The hull is built from a list of measured and predicted phases of these elements, in the same method. Most of those were relaxed by a learned potential and then loosely by DFT, which in a few left the potential's cell as it was.", "In our tests the cohesive energies of 22 transition metals missed by 0.4 eV per atom on average, and a compound carries its elements' errors in proportion.", "The states at the Fermi level are averaged over about 0.1 eV.", "Our list of phases has no other structure of this formula, so none was compared.", "r²SCAN can give a metal moments that are too large, or that the real one lacks, and can choose the wrong order.", "r²SCAN's large moments on Mn made several metals' volumes over 5% too large in our tests."], "caution": "Some of these results are doubtful; see the notes after them.", "values": {"formation_energy_eV_per_atom": -0.127, "energy_above_hull_meV_per_atom": 38, "cohesive_energy_eV_per_atom": 4.01, "band_gap_eV": 0.0, "states_at_fermi_level_per_eV_per_atom": 0.63, "unenhanced_sommerfeld_coefficient_mJ_per_K2_per_mol_of_atoms": 1.49, "density_g_per_cm3": 7.66, "volume_Å3_per_atom": 16.02, "magnetic_order": "antiferromagnetic", "kind_of_order_is_decided_in_this_method": true, "net_moment_μB_per_formula_unit": 0.0, "formation_energy_with_spin_orbit_eV_per_atom": -0.129, "band_gap_with_spin_orbit_eV": 0.0, "states_at_fermi_level_with_spin_orbit_per_eV_per_atom": 0.63, "dimensions_of_bonding": 3, "is_polar": false, "nearest_neighbours_Å": {"Mn–Mn": 2.57, "Hf–Mn": 3.01, "Sc–Mn": 3.01}, "neighbours": {"Sc": "12 Mn at 3.01 Å and 4 Hf at 3.15 Å", "Hf": "12 Mn at 3.01 Å and 4 Sc at 3.15 Å", "Mn": "6 Mn at 2.57 Å, 3 Hf at 3.01 Å and 3 Sc at 3.01 Å [icosahedron]"}, "lowest_mixture_of_other_formulas": [{"formula": "HfMn2", "space_group": "P6_3/mmc", "share_of_atoms": 0.5, "formation_energy_eV_per_atom": -0.192, "structure_is_from": "the Materials Project"}, {"formula": "ScMn2", "space_group": "Fd-3m", "share_of_atoms": 0.5, "formation_energy_eV_per_atom": -0.138, "structure_is_by_analogy": true}], "energy_above_that_mixture_meV_per_atom": 38}, "structure": {"cell": {"a": 7.271}, "sites": [["Sc", "4a", 0, 0, 0], ["Hf", "4c", 0.25, 0.25, 0.25], ["Mn", "16e", 0.6249, 0.6249, 0.6249]], "relaxed_in": "r²SCAN", "before_relaxation": {"source": "a calculated one from the Alexandria database", "space_group": "F-43m", "cell": {"a": 6.953}, "sites": [["Sc", "4a", 0, 0, 0], ["Hf", "4c", 0.25, 0.25, 0.25], ["Mn", "16e", 0.625, 0.625, 0.625]]}}, "notes_on_the_results": {"notes": ["The formation energy is relative to hcp Sc (ferromagnetic in r²SCAN, unlike the real metal; the moments lower that metal by about 40 meV per Sc atom), hcp Hf and antiferromagnetic δ-Mn (lower in r²SCAN than its usual form).", "The relaxed crystal is itself among the listed phases, one from Alexandria.", "In its magnetic order, a distortion strains the crystal by up to 2.7%, which is averaged out in the structure that is given."]}, "run_times": {"relaxation_and_ground_state": ["The learned potential PET-OMat, first guess at the structure, which DFT may not use (6 atoms): 8 s on 4 vCPUs (AMD EPYC).", "r²SCAN single point, 4 runs (6 atoms, spin-polarised): from 23 s (8×8×8 k-mesh, light settings) to 41 s (5×5×5 k-mesh) on 4 vCPUs (AMD EPYC), summing to 1.9 min.", "r²SCAN relaxation, 2 runs (6 atoms, spin-polarised, 5 steps): 17 s (432 k-points) and 25 s (8×8×8 k-mesh) on 4 vCPUs (AMD EPYC).", "r²SCAN relaxation, 6 runs (spin-polarised): from 10 s (6 atoms, 432 k-points, 2 steps) to 41 s (12 atoms, 216 k-points, 6 steps) on 16 vCPUs (AMD EPYC), summing to 2.3 min.", "r²SCAN single point, 19 runs: from 6 s (6 atoms, 8×8×8 k-mesh, light settings) to 40 s (12 atoms, 256 k-points, spin-polarised, light settings) on 4 vCPUs, summing to 6.9 min.", "r²SCAN single point, 7 runs (spin-polarised): from 11 s (12 atoms, 256 k-points, light settings) to 38 s (12 atoms, 512 k-points) on 16 vCPUs (AMD EPYC), summing to 2.3 min.", "r²SCAN single point with band energies (6 atoms, 1,024 k-points, bands at 371 k-points, spin-polarised): 23 s on 16 vCPUs (AMD EPYC).", "r²SCAN single point with density of states (6 atoms, 6×6×6 k-mesh, 12×12×12 k-mesh for the density of states, spin-polarised): 15 s on 16 vCPUs (AMD EPYC).", "r²SCAN+SOC single point with density of states (6 atoms, 6×6×6 k-mesh, 12×12×12 k-mesh for the density of states): 44 s on 16 vCPUs (AMD EPYC).", "Together these used 2.2 vCPU-hours."]}}